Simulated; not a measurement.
{"formula": "Ti7NiC5", "space_group": "Cmcm", "property": "electric field gradients and quadrupole couplings", "method": {"name": "r²SCAN", "program": "our DFT code", "known_error": "In our tests on 74 crystals, 83 quadrupole couplings of various elements lay typically 10% from the measured ones, and within 25% four times in five, though small ones can be far off."}, "notes": ["The gradients are for atoms at rest. Vzz is the tensor's principal value of largest size. A coupling is the size of eQVzz/h, for the isotope's tabulated quadrupole moment Q (Stone, IAEA, INDC(NDS)-0833, 2021). A site's number counts its element's sites in the structure's order.", "The gradient at Ni is less sure than the known error says. In our repeats of gradients over 0.3 × 10²¹ V/m² that passed our other checks, our DFT code's and VASP's sizes differed by over a quarter at 17 of 48 sites of Ni and 12 of 44 of Ir, against 4% of all others."], "caution": "Some of these results are doubtful; see the notes after them.", "structure": {"cell": {"a": 3.076, "b": 10.209, "c": 18.801}, "sites": [["Ti", "4c", 0, 0.4723, 0.25], ["Ti", "8f", 0, 0.0888, 0.601], ["Ti", "8f", 0, 0.1754, 0.1658], ["Ti", "8f", 0, 0.3634, 0.534], ["Ni", "4c", 0, 0.7964, 0.25], ["C", "4a", 0, 0, 0], ["C", "8f", 0, 0.2739, 0.0705], ["C", "8f", 0, 0.4551, 0.6408]], "relaxed_in": "r²SCAN", "starting_structure": "a calculated one from the Alexandria database"}, "values": {"sites": {"Ti1": {"Vzz_1e21_V_per_m2": -5.75, "asymmetry": 0.06, "Vzz_axis": "along c", "isotope": "49Ti", "quadrupole_coupling_size_MHz": 34.3, "highest_NQR_line_MHz": 7.35}, "Ti2": {"Vzz_1e21_V_per_m2": 2.9, "asymmetry": 0.05, "Vzz_axis": "towards a neighbouring C", "isotope": "49Ti", "quadrupole_coupling_size_MHz": 17.3, "highest_NQR_line_MHz": 3.72}, "Ti3": {"Vzz_1e21_V_per_m2": 0.46, "asymmetry": 0.03, "Vzz_axis": "at 31° to its shortest bond (to C)", "isotope": "49Ti", "quadrupole_coupling_size_MHz": 2.73, "highest_NQR_line_MHz": 0.585}, "Ti4": {"Vzz_1e21_V_per_m2": -0.61, "asymmetry": 0.7, "Vzz_axis": "at 20° to its shortest bond (to C)", "isotope": "49Ti", "quadrupole_coupling_size_MHz": 3.65, "highest_NQR_line_MHz": 0.742}, "Ni": {"Vzz_1e21_V_per_m2": -7.62, "asymmetry": 0.07, "isotope": "61Ni", "quadrupole_coupling_size_MHz": 29.8, "highest_NQR_line_MHz": 14.9}, "C1": {"Vzz_1e21_V_per_m2": -0.58, "asymmetry": 0.53}, "C2": {"Vzz_1e21_V_per_m2": -0.5, "asymmetry": 0.44}, "C3": {"Vzz_1e21_V_per_m2": 0.49, "asymmetry": 0.49}}}, "ground_state": {"method": "r²SCAN", "program": "our DFT code", "energy_above_hull_meV_per_atom": 23, "magnetic_order": "none"}, "notes_on_the_results": {"notes": ["At Ti3, a coarser mesh of k-points changes the gradient by 7%.", "At Ni, C1, C2 and C3, a coarser mesh of k-points may change the gradient by up to a quarter, or by 0.04 × 10²¹ V/m² where it is small."]}, "run_times": {"this_property": ["Our DFT code, r²SCAN single point with electric field gradients, 2 runs (26 atoms): 26 s (216 k-points) and 51 s (384 k-points) on 16 vCPUs (Intel Xeon)."]}}